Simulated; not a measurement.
{"material": "amorphous SiO₂/largely crystalline HfO₂ with an oxide layer of 75% Ba and 25% Y", "family": "dipole layers between amorphous silica and largely crystalline hafnia", "design": {"dopant": "Ba", "codopant": "Y", "share": 25}, "added_cations_1e14_per_cm2": {"Ba": 5.44, "Y": 1.81}, "method": "Learned potentials made this structure. NEP89 quenched the two films, and PET-MAD relaxed them, and then, with every mass set to 25 u, melted the middle of the stack at 5000 K, held it at 3200 K for 4.5 ps, cooled it to 1400 K in 9 ps and then to 100 K, and relaxed it. r²SCAN at 500 eV (PAW, Γ point, dipole correction) then relaxed it for up to 12 steps, towards 0.12 eV/Å. Atoms tagged 0 stayed where the potentials put them, and those tagged 2 moved as one body. The undoped stacks' and crystalline oxides' values were calculated beforehand in the DFT code, with the same PAW files. A threshold shift is the vacuum step of a blank, which is the same stack with a layer of HfO₂, less this stack's.", "check_against_measurements": "This method missed its check: for six elements, differences between mean shifts were 0.32 V off, where 0.25 was allowed and predicting no change gives 0.44. That supports a large change's direction, and not its size. The other quantities are unchecked. No measured shift was compared for Ba. Measured with Y alone, in other stacks: −0.14 V for 0.1 nm of its oxide, and −0.22 V for 0.7 nm (Zheng et al., IEEE Transactions on Electron Devices, 2022).", "limits": "There is no silicon channel, gate metal or fixed charge, and the layer was put at the interface by hand. The potentials have no explicit long-range electrostatics. PET-MAD's energies favour large dipoles more than r²SCAN's do, so it probably exaggerates differences between layers. The slab's free faces can set its gap. The melt's height is fixed by an assumed volume for each oxide, which the added thickness mostly repeats.", "note": "This is one small glass. Its step scatters from glass to glass by 0.6 to 1.2 V, depending on the layer, so only the mean of many is a prediction. A state's shares are as the DFT code divides it among the atoms, and another division would give other shares.", "zero_of_the_shifts": "The blank only adds HfO₂ to HfO₂, which should shift nothing, yet its vacuum step lies 0.26 ± 0.05 V from that of the stack with no layer, for an unknown cause. So the zero of these shifts is unsure by about that much, and those from the blank were mostly more negative than the measured ones.", "threshold_shift_of_all_cells_V": {"mean": -1.22, "standard_error": 0.086, "cells": 128, "mean_from_the_stack_with_no_layer": -0.955}, "r2SCAN": {"vacuum_step_hafnia_less_silica_eV": 1.158, "slab_gap_eV": 2.006, "highest_filled_state_shares": {"O": 0.94, "Si": 0.0, "Hf": 0.05, "Y": 0.0, "Ba": 0.01}, "lowest_empty_state_shares": {"O": 0.55, "Si": 0.45, "Hf": 0.0, "Y": 0.0, "Ba": 0.01}, "threshold_shift_V": -2.785, "largest_force_left_eV_per_angstrom": 0.106, "dopants": {"Ba": {"effective_coordination_number": 4.37, "oxygen_bond_angstrom": 2.639, "share_of_its_oxygens_on_Si": 0.43, "share_of_its_oxygens_on_Hf": 0.57}, "Y": {"effective_coordination_number": 5.22, "oxygen_bond_angstrom": 2.216, "share_of_its_oxygens_on_Si": 0.2, "share_of_its_oxygens_on_Hf": 0.8}}, "Si_O_Si_bridges": 45, "oxygens_on_one_Si": 6, "O_O_bonds": 0}, "structure_from_the_learned_potentials": {"cell_angstrom": [10.5, 10.5, 30.0], "elements": "O O O Si O Si Si Si O O O O O O Si O Si Si O O O O O O Si O Si O O Si Si Si O Si O O O Si Si O O O O O O O O Si O O O Si O Si O O O O O O Si O Si O Si O Si O Si O Si O O O O O O O Hf O O O O O O Hf Hf Hf O Hf O Hf O O Hf O O O O O O O O O O Hf O O Hf O O O O Hf O Hf Hf O O O O Hf O Hf O O Hf O O O Hf Hf O O Hf Hf Hf Hf O Hf Hf O O Hf Y O Ba O Ba Y Ba O Ba O O O Ba O Ba O O", "tags": "10100011111111100111100011000101010111110011101110101110000000100111000011211211212212221111122212121121122211221111222221211221111121222221222111111111111111111", "positions_angstrom": [[7.692, 6.316, 10.543], [4.009, 0.845, 5.95], [1.022, 2.647, 12.336], [4.506, 9.771, 6.065], [3.148, 3.468, 6.418], [2.521, 4.906, 7.014], [4.781, 5.904, 9.038], [9.329, 2.928, 9.357], [4.954, 0.141, 12.414], [6.63, 9.342, 14.732], [6.728, 4.361, 11.88], [1.115, 9.428, 12.612], [1.019, 4.886, 11.066], [9.747, 6.603, 12.137], [5.417, 1.718, 12.462], [4.399, 2.02, 8.31], [7.486, 9.611, 6.257], [3.96, 1.987, 9.887], [4.721, 2.582, 13.577], [3.404, 0.508, 10.279], [7.534, 8.135, 12.442], [7.993, 0.663, 6.115], [10.472, 0.589, 6.5], [8.596, 8.468, 5.842], [4.376, 9.944, 11.051], [6.089, 4.852, 8.986], [9.773, 7.464, 6.398], [3.448, 8.718, 5.354], [9.188, 4.302, 8.528], [0.146, 3.281, 13.606], [3.411, 1.947, 7.013], [6.987, 7.914, 14.036], [0.634, 7.739, 5.509], [1.333, 3.298, 10.884], [2.069, 1.305, 7.671], [0.234, 2.309, 14.817], [1.899, 6.88, 12.469], [8.532, 7.408, 11.396], [0.653, 5.846, 12.336], [8.36, 2.907, 10.617], [2.666, 6.396, 6.306], [0.243, 10.16, 8.895], [9.146, 8.501, 10.355], [2.845, 3.09, 10.358], [0.684, 4.873, 13.677], [9.349, 5.873, 6.325], [5.663, 9.692, 10.074], [1.866, 8.391, 11.71], [1.198, 8.071, 10.223], [8.902, 1.745, 8.394], [5.207, 2.265, 10.899], [9.834, 4.478, 7.039], [4.869, 5.812, 10.73], [7.838, 3.16, 12.106], [0.355, 2.671, 9.787], [1.863, 9.152, 7.194], [10.144, 7.732, 7.975], [6.03, 9.548, 5.484], [9.42, 3.087, 6.234], [0.948, 4.583, 7.188], [9.185, 1.55, 6.793], [3.348, 5.159, 8.371], [6.48, 5.278, 10.541], [7.209, 9.273, 7.819], [2.166, 7.961, 6.08], [9.078, 3.467, 13.066], [10.437, 8.609, 9.338], [8.39, 7.531, 14.774], [1.078, 0.036, 7.556], [4.611, 9.432, 7.663], [5.838, 8.989, 8.617], [5.655, 7.423, 9.006], [6.061, 2.532, 18.912], [4.391, 4.277, 17.198], [1.715, 4.334, 24.594], [8.275, 0.682, 20.64], [8.306, 7.851, 20.639], [4.154, 0.825, 24.644], [8.077, 8.985, 16.551], [0.805, 4.353, 20.956], [1.75, 2.588, 22.637], [1.054, 3.094, 18.78], [1.714, 0.834, 24.59], [6.966, 7.829, 24.594], [5.758, 0.815, 20.952], [5.591, 4.329, 23.12], [0.343, 4.331, 23.118], [8.26, 6.078, 24.218], [3.883, 7.51, 17.27], [7.458, 2.463, 20.463], [5.876, 4.382, 20.969], [1.781, 6.256, 20.563], [5.783, 7.697, 20.959], [4.156, 4.327, 24.644], [5.591, 0.827, 23.121], [9.404, 0.83, 24.646], [6.991, 4.717, 15.798], [1.752, 9.579, 22.636], [5.69, 6.914, 14.14], [9.407, 4.329, 24.644], [0.482, 9.413, 18.894], [0.592, 6.226, 18.99], [9.723, 2.582, 22.828], [8.727, 2.667, 18.828], [5.416, 9.508, 19.097], [8.258, 9.577, 24.22], [9.728, 9.582, 22.83], [4.475, 2.577, 22.831], [7.13, 9.585, 20.422], [0.474, 7.846, 21.009], [7.001, 6.08, 22.635], [9.726, 6.08, 22.825], [3.325, 5.604, 19.52], [4.809, 4.223, 19.173], [6.814, 7.506, 16.943], [9.818, 4.314, 19.123], [8.257, 2.579, 24.221], [4.476, 9.576, 22.828], [7.002, 9.574, 22.637], [6.966, 4.331, 24.591], [1.716, 7.828, 24.588], [4.639, 0.951, 19.143], [1.752, 6.076, 22.632], [9.673, 7.882, 19.089], [8.544, 6.007, 18.798], [4.476, 6.077, 22.828], [0.34, 0.833, 23.121], [2.732, 0.525, 19.618], [0.635, 0.891, 21.036], [8.442, 4.333, 20.745], [1.581, 9.628, 20.476], [1.802, 2.463, 20.476], [9.408, 7.828, 24.64], [9.677, 7.87, 17.016], [0.343, 7.828, 23.116], [5.594, 7.827, 23.121], [3.007, 6.076, 24.216], [3.006, 2.579, 24.219], [4.156, 7.826, 24.644], [7.25, 6.041, 20.493], [3.008, 9.576, 24.218], [7.0, 2.578, 22.638], [6.963, 0.828, 24.591], [4.566, 7.654, 19.18], [5.439, 6.063, 16.389], [8.664, 0.284, 15.903], [9.501, 0.06, 13.544], [7.076, 1.836, 12.668], [4.224, 5.011, 13.083], [8.623, 5.921, 16.437], [6.623, 2.327, 16.285], [10.026, 4.478, 17.088], [4.202, 9.558, 15.621], [8.166, 9.366, 18.565], [3.684, 2.778, 19.989], [2.938, 8.06, 20.28], [10.409, 1.141, 17.526], [4.594, 0.867, 17.175], [1.933, 5.163, 17.068], [3.48, 8.66, 11.436], [5.852, 6.02, 18.905]]}, "structure_after_r2SCAN": {"cell_angstrom": [10.5, 10.5, 30.0], "elements": "O O O Si O Si Si Si O O O O O O Si O Si Si O O O O O O Si O Si O O Si Si Si O Si O O O Si Si O O O O O O O O Si O O O Si O Si O O O O O O Si O Si O Si O Si O Si O Si O O O O O O O Hf O O O O O O Hf Hf Hf O Hf O Hf O O Hf O O O O O O O O O O Hf O O Hf O O O O Hf O Hf Hf O O O O Hf O Hf O O Hf O O O Hf Hf O O Hf Hf Hf Hf O Hf Hf O O Hf Y O Ba O Ba Y Ba O Ba O O O Ba O Ba O O", "tags": "10100011111111100111100011000101010111110011101110101110000000100111000011211211212212221111122212121121122211221111222221211221111121222221222111111111111111111", "positions_angstrom": [[7.738, 6.296, 10.448], [4.009, 0.845, 5.95], [0.999, 2.654, 12.259], [4.506, 9.771, 6.065], [3.148, 3.468, 6.418], [2.521, 4.906, 7.014], [4.781, 5.902, 9.062], [9.364, 2.927, 9.353], [4.982, 0.189, 12.391], [6.808, 9.566, 14.497], [6.79, 4.389, 11.868], [1.084, 9.474, 12.407], [1.065, 4.908, 10.986], [9.771, 6.565, 12.06], [5.458, 1.763, 12.419], [4.399, 2.02, 8.31], [7.486, 9.611, 6.257], [3.988, 1.996, 9.889], [4.743, 2.671, 13.478], [3.425, 0.52, 10.267], [7.536, 8.144, 12.298], [7.993, 0.663, 6.115], [10.472, 0.589, 6.5], [8.596, 8.468, 5.842], [4.406, 9.97, 11.044], [6.079, 4.853, 8.973], [9.773, 7.464, 6.398], [3.448, 8.718, 5.354], [9.188, 4.302, 8.528], [0.22, 3.3, 13.583], [3.411, 1.947, 7.013], [7.059, 8.07, 13.924], [0.634, 7.739, 5.509], [1.364, 3.316, 10.834], [2.069, 1.305, 7.671], [0.392, 2.345, 14.787], [1.917, 6.919, 12.413], [8.564, 7.385, 11.332], [0.7, 5.855, 12.265], [8.452, 2.93, 10.648], [2.666, 6.396, 6.306], [0.243, 10.16, 8.895], [9.199, 8.492, 10.322], [2.878, 3.101, 10.329], [0.763, 4.89, 13.6], [9.349, 5.873, 6.325], [5.683, 9.72, 10.05], [1.905, 8.404, 11.62], [1.283, 8.035, 10.114], [8.902, 1.745, 8.394], [5.272, 2.267, 10.838], [9.834, 4.478, 7.039], [4.899, 5.81, 10.743], [7.897, 3.193, 12.127], [0.41, 2.691, 9.702], [1.863, 9.152, 7.194], [10.144, 7.732, 7.975], [6.03, 9.548, 5.484], [9.42, 3.087, 6.234], [0.948, 4.583, 7.188], [9.185, 1.55, 6.793], [3.348, 5.159, 8.371], [6.51, 5.281, 10.526], [7.209, 9.273, 7.819], [2.166, 7.961, 6.08], [9.12, 3.492, 13.108], [10.48, 8.6, 9.328], [8.49, 7.684, 14.601], [1.078, 0.036, 7.556], [4.611, 9.432, 7.663], [5.838, 8.989, 8.617], [5.655, 7.423, 9.006], [6.174, 2.739, 18.772], [4.472, 4.441, 17.047], [1.838, 4.528, 24.413], [8.391, 0.878, 20.449], [8.414, 8.038, 20.464], [4.277, 1.019, 24.463], [8.204, 9.189, 16.43], [0.908, 4.541, 20.769], [1.873, 2.781, 22.457], [1.166, 3.301, 18.591], [1.837, 1.028, 24.41], [7.09, 8.022, 24.414], [5.882, 1.007, 20.767], [5.715, 4.522, 22.94], [0.466, 4.524, 22.938], [8.383, 6.271, 24.038], [3.947, 7.643, 17.147], [7.567, 2.659, 20.307], [5.992, 4.579, 20.788], [1.881, 6.446, 20.392], [5.896, 7.859, 20.775], [4.28, 4.521, 24.464], [5.714, 1.02, 22.941], [9.528, 1.024, 24.466], [7.075, 4.945, 15.591], [1.875, 9.772, 22.456], [5.724, 7.13, 14.065], [9.53, 4.523, 24.464], [0.622, 9.564, 18.699], [0.705, 6.399, 18.802], [9.846, 2.776, 22.648], [8.818, 2.866, 18.627], [5.51, 9.682, 18.942], [8.381, 9.77, 24.039], [9.851, 9.776, 22.65], [4.598, 2.77, 22.65], [7.244, 9.782, 20.261], [0.572, 8.038, 20.814], [7.125, 6.273, 22.455], [9.849, 6.273, 22.644], [3.449, 5.793, 19.393], [4.905, 4.407, 19.025], [6.834, 7.819, 16.721], [9.924, 4.502, 18.938], [8.38, 2.773, 24.041], [4.6, 9.77, 22.648], [7.126, 9.767, 22.457], [7.089, 4.525, 24.411], [1.839, 8.021, 24.407], [4.758, 1.144, 18.983], [1.876, 6.269, 22.452], [9.802, 8.053, 18.942], [8.646, 6.205, 18.607], [4.6, 6.27, 22.648], [0.464, 1.026, 22.94], [2.833, 0.708, 19.386], [0.752, 1.082, 20.834], [8.567, 4.53, 20.561], [1.705, 9.822, 20.293], [1.904, 2.661, 20.301], [9.531, 8.021, 24.46], [9.779, 8.052, 16.844], [0.467, 8.022, 22.936], [5.718, 8.02, 22.941], [3.131, 6.27, 24.036], [3.13, 2.772, 24.039], [4.28, 8.02, 24.464], [7.363, 6.227, 20.319], [3.131, 9.769, 24.038], [7.123, 2.771, 22.458], [7.087, 1.021, 24.411], [4.666, 7.83, 19.056], [5.537, 6.238, 16.332], [8.765, 0.49, 15.766], [9.482, 0.098, 13.439], [7.112, 1.87, 12.638], [4.34, 5.112, 13.212], [8.728, 6.111, 16.269], [6.904, 2.538, 16.273], [10.117, 4.664, 16.88], [4.424, 9.684, 15.59], [8.297, 9.57, 18.406], [3.791, 2.948, 19.826], [3.039, 8.244, 20.132], [10.516, 1.284, 17.446], [4.847, 1.068, 17.02], [2.032, 5.331, 16.894], [3.523, 8.671, 11.394], [5.972, 6.196, 18.697]]}, "run_times": ["melt and quench of 2 cells with the learned potential PET-MAD, 64 runs (161 atoms): 1,936 to 6,638 s each on 4 vCPUs (AMD EPYC, Intel Xeon).", "r²SCAN relaxation, 128 runs (161 atoms): 107 to 960 s each on 16 vCPUs (AMD EPYC, Intel Xeon).", "HSE06 single point, 4 runs (161 atoms): 423 to 945 s each on 16 vCPUs (AMD EPYC, Intel Xeon)."]}